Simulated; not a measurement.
{"formula": "Ni6GaAl2", "space_group": "P-3m1", "property": "orbital make-up of the electronic states", "method": {"name": "r²SCAN, with Löwdin's projections of the states", "program": "our DFT code", "known_error": "In our tests on 61 crystals, our DFT code and VASP agreed within 0.05 eV on a centre and 1 point on a share nine times in ten, but another choice of orbitals often changes a share by 10 to 60% of itself, and typically moves a centre by 0.1 eV, or by 0.3 for an early metal's d and 0.7 for a metal's p."}, "notes": ["Our DFT code projects the states on free atoms' orbitals, made orthogonal by Löwdin's method, and our own script averages over energy, so counts and shares are approximate.", "A shell's centre is the mean energy of the middle 80% of its filled states, over all its element's atoms, and its marks are the means around their 10% and 90% points. Its count includes its share of the bonds, so a formally empty shell has one too.", "Energies are from the Fermi level, and states are counted down to −12 eV, or −17 for Ga 4s, Ga 4p and Al 3p. A shell may have gaps between its marks, so its centre is a mean and needn't be a level. Weight in a distant band can pull a mark far out, and the centre too.", "Densities of states are of both spins, and are converged to about 5%, except beside narrow peaks and in dips. Those at the Fermi level are averaged over about 0.1 eV, so beside a steep edge they take in its tail.", "The rest of the states lies in shells that aren't named, such as most elements' outer s, or in no orbital, as between the atoms. Most metals' empty p shells aren't projected on, so their neighbours' counts and shares take in part of that weight."], "values": {"filled_shells": {"Ni 3d": {"electrons_per_atom": 8.9, "centre_eV": -2.0, "lower_mark_eV": -3.8, "upper_mark_eV": -0.6}, "Ga 4s": {"electrons_per_atom": 1.1, "centre_eV": -7.96, "lower_mark_eV": -10.8, "upper_mark_eV": -4.1}, "Ga 4p": {"electrons_per_atom": 2.5, "centre_eV": -4.82, "lower_mark_eV": -8.4, "upper_mark_eV": -1.7}, "Al 3p": {"electrons_per_atom": 2.5, "centre_eV": -4.32, "lower_mark_eV": -8.2, "upper_mark_eV": -1.6}}, "states_at_the_fermi_level_per_eV_per_atom": 0.63, "mean_states_per_eV_per_atom_in_ranges_from_the_fermi_level": {"−1.5 to 0 eV": 1.42, "−0.3 to 0 eV": 0.64, "0 to 0.3 eV": 0.58, "0 to 1.5 eV": 0.39}, "shares_at_the_fermi_level_percent": {"Ni 3d": 79, "Al 3p": 8, "Ga 4p": 5, "Ga 4s": 1, "the rest": 8}, "states_at_the_fermi_level_per_eV_per_atom_of_its_element": {"Ni 3d": 0.74, "Ga 4s": 0.041, "Ga 4p": 0.27, "Al 3p": 0.23}}, "structure": {"cell": {"a": 3.992, "c": 7.363}, "sites": [["Ni", "2c", 0, 0, 0.3309], ["Ni", "2d", "1/3", "2/3", 0.1046], ["Ni", "2d", "1/3", "2/3", 0.4436], ["Ga", "1a", 0, 0, 0], ["Al", "2d", "1/3", "2/3", 0.7625]], "relaxed_in": "r²SCAN", "starting_structure": "a calculated one from the Alexandria database"}, "ground_state": {"method": "r²SCAN", "program": "our DFT code", "energy_above_hull_meV_per_atom": 80, "magnetic_order": "none"}, "notes_on_the_results": {"notes": ["Within 1.5 eV of the Fermi level the density of states, per eV and atom and averaged over about 0.1 eV, is highest (3.04) at −0.75 eV. It stays above half of that from −0.97 to −0.53 eV. Within 1.5 eV of the Fermi level it is lowest (0.25) at the upper end of that range."]}, "run_times": {"this_property": ["Our DFT code, r²SCAN single point with density of states (9 atoms, 500 k-points, 3,249-point k-mesh for the density of states): 14 s on 16 vCPUs (AMD EPYC)."]}}